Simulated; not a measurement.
{"formula": "Mg12RuIn6", "space_group": "R-3", "property": "orbital make-up of the electronic states", "method": {"name": "r²SCAN, with Löwdin's projections of the states", "program": "our DFT code", "known_error": "In our tests on 61 crystals, our DFT code and VASP agreed within 0.05 eV on a centre and 1 point on a share nine times in ten, but another choice of orbitals often changes a share by 10 to 60% of itself, and typically moves a centre by 0.1 eV, or by 0.3 for an early metal's d and 0.7 for a metal's p."}, "notes": ["Our DFT code projects the states on free atoms' orbitals, made orthogonal by Löwdin's method, and our own script averages over energy, so counts and shares are approximate.", "A shell's centre is the mean energy of the middle 80% of its filled states, over all its element's atoms, and its marks are the means around their 10% and 90% points. Its count includes its share of the bonds, so a formally empty shell has one too.", "Energies are from the Fermi level, and states are counted down to −12 eV, or −17 for In 5s and In 5p. A shell may have gaps between its marks, so its centre is a mean and needn't be a level. Weight in a distant band can pull a mark far out, and the centre too.", "Densities of states are of both spins, and are converged to about 5%, except beside narrow peaks and in dips. Those at the Fermi level are averaged over about 0.1 eV, so beside a steep edge they take in its tail.", "These states are calculated without spin–orbit coupling, which would split In 5p."], "caution": "Some of these results are doubtful; see the notes after them.", "structure": {"cell": {"a": 10.532, "c": 12.935}, "sites": [["Mg", "18f", 0.0366, 0.1787, 0.8234], ["Mg", "18f", 0.0618, 0.8533, 0.4092], ["Ru", "3a", 0, 0, 0], ["In", "18f", 0.0301, 0.4321, 0.7094]], "relaxed_in": "r²SCAN", "starting_structure": "a calculated one from the Alexandria database"}, "values": {"filled_shells": {"Ru 4d": {"electrons_per_atom": 7.9, "centre_eV": -1.92, "lower_mark_eV": -3.6, "upper_mark_eV": -0.6}, "In 5s": {"electrons_per_atom": 1.5, "centre_eV": -5.86, "lower_mark_eV": -8.4, "upper_mark_eV": -1.6}, "In 5p": {"electrons_per_atom": 3.2, "centre_eV": -3.0, "lower_mark_eV": -6.2, "upper_mark_eV": -0.7}}, "states_at_the_fermi_level_per_eV_per_atom": 0.38, "mean_states_per_eV_per_atom_in_ranges_from_the_fermi_level": {"−1.5 to 0 eV": 0.39, "−0.3 to 0 eV": 0.35, "0 to 0.3 eV": 0.37, "0 to 1.5 eV": 0.41}, "shares_at_the_fermi_level_percent": {"In 5p": 36, "Ru 4d": 13, "In 5s": 7, "the rest": 44}, "states_at_the_fermi_level_per_eV_per_atom_of_its_element": {"Ru 4d": 0.93, "In 5s": 0.087, "In 5p": 0.43}}, "ground_state": {"method": "r²SCAN", "program": "our DFT code", "energy_above_hull_meV_per_atom": 47, "magnetic_order": "none"}, "notes_on_the_results": {"notes": ["Within 1.5 eV of the Fermi level the density of states, per eV and atom and averaged over about 0.1 eV, is highest (0.61) at the lower end of that range. Within 1.5 eV of the Fermi level it is lowest (0.33) at −1.00 eV.", "The rest of the states lies in shells that aren't named, such as most elements' outer s, or in no orbital, as between the atoms. At the Fermi level it is so large that the named shells are a poor description. Most metals' empty p shells aren't projected on, so their neighbours' counts and shares take in part of that weight."]}, "run_times": {"this_property": ["Our DFT code, r²SCAN single point with density of states (19 atoms, 5×5×5 k-mesh, 9×9×9 k-mesh for the density of states): 31 s on 16 vCPUs (AMD EPYC)."]}}